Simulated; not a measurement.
{"formula": "ZnCl2", "space_group": "Pna2_1", "property": "infrared spectrum", "method": {"name": "r²SCAN+rVV10, from the harmonic vibrations at Γ and the Born charges, with the response to a field in r²SCAN", "program": "dft", "known_error": "In our tests of r²SCAN on 200 measured infrared and Raman lines of 41 crystals, half of the frequencies were within 1.6% and nine in ten within 7%, soft ones worst, but no intensity was compared with a measurement."}, "notes": ["By symmetry, the optical modes are 9A2, seen in Raman spectra alone; and 8A1 + 8B1 + 8B2, seen in both Raman and infrared spectra.", "Only a few kinds of bond are examined in naming a mode's motion, so it may also stretch others.", "The lines are at their harmonic, transverse frequencies. Stability away from Γ wasn't calculated. Intensities are areas, averaged over directions and for a mole of the formula as it's written. A relative one has the largest as 100, and is null where symmetry forbids the line. Brackets give the direction of the field that is absorbed. Only the main shares of the kinetic energy are given.", "The remaining notes are on the crystal's structure and ground state.", "The gap of a halide in r²SCAN+rVV10 is typically 25 to 35% too narrow, by our tests."], "caution": "Some of these results are doubtful; see the notes after them.", "structure": {"cell": {"a": 6.367, "b": 7.518, "c": 6.055}, "sites": [["Zn", "4a", 0.0839, 0.125, 0], ["Cl", "4a", 0.0751, 0.1259, 0.3755], ["Cl", "4a", 0.0807, 0.6268, 0.3744]], "relaxed_in": "r²SCAN+rVV10", "starting_structure": "a calculated one from the Materials Project"}, "values": {"infrared_active_lines": 24, "strongest_line_cm-1": 268, "its_intensity_km_per_mol": 92.3, "total_intensity_km_per_mol": 377, "highest_polar_longitudinal_frequency_cm-1": 329, "lines": [{"frequency_cm-1": 49, "symmetry": "A2", "relative_intensity": null, "raman_active": true, "kinetic_energy": "Zn 58%, Cl 42%"}, {"frequency_cm-1": 49, "symmetry": "A1 (∥ c)", "relative_intensity": 0, "raman_active": true, "kinetic_energy": "Zn 61%, Cl 39%"}, {"frequency_cm-1": 60, "symmetry": "B1 (∥ a)", "relative_intensity": 1, "raman_active": true, "kinetic_energy": "Cl 62%, Zn 38%"}, {"frequency_cm-1": 63, "symmetry": "A2", "relative_intensity": null, "raman_active": true, "kinetic_energy": "Cl 63%, Zn 37%"}, {"frequency_cm-1": 78, "symmetry": "A1 (∥ c)", "relative_intensity": 2, "raman_active": true, "kinetic_energy": "Cl 95%"}, {"frequency_cm-1": 80, "symmetry": "A2", "relative_intensity": null, "raman_active": true, "kinetic_energy": "Cl 66%, Zn 34%"}, {"frequency_cm-1": 87, "symmetry": "B1 (∥ a)", "relative_intensity": 0, "raman_active": true, "kinetic_energy": "Cl 72%, Zn 28%"}, {"frequency_cm-1": 88, "symmetry": "B2 (∥ b)", "relative_intensity": 2, "raman_active": true, "kinetic_energy": "Cl 69%, Zn 31%"}, {"frequency_cm-1": 89, "symmetry": "A1 (∥ c)", "relative_intensity": 3, "raman_active": true, "kinetic_energy": "Cl 61%, Zn 39%"}, {"frequency_cm-1": 98, "symmetry": "B1 (∥ a)", "relative_intensity": 18, "raman_active": true, "kinetic_energy": "Cl 61%, Zn 39%"}, {"frequency_cm-1": 100, "symmetry": "B2 (∥ b)", "relative_intensity": 6, "raman_active": true, "kinetic_energy": "Cl 87%"}, {"frequency_cm-1": 106, "symmetry": "A1 (∥ c)", "relative_intensity": 15, "raman_active": true, "kinetic_energy": "Zn 53%, Cl 47%"}, {"frequency_cm-1": 109, "symmetry": "B2 (∥ b)", "relative_intensity": 0, "raman_active": true, "kinetic_energy": "Zn 66%, Cl 34%"}, {"frequency_cm-1": 109, "symmetry": "A2", "relative_intensity": null, "raman_active": true, "kinetic_energy": "Cl 96%"}, {"frequency_cm-1": 121, "symmetry": "B1 (∥ a)", "relative_intensity": 6, "raman_active": true, "kinetic_energy": "Cl 59%, Zn 41%"}, {"frequency_cm-1": 123, "symmetry": "A2", "relative_intensity": null, "raman_active": true, "kinetic_energy": "Zn 66%, Cl 34%"}, {"frequency_cm-1": 125, "symmetry": "B2 (∥ b)", "relative_intensity": 0, "raman_active": true, "kinetic_energy": "Cl 62%, Zn 38%"}, {"frequency_cm-1": 230, "symmetry": "A1 (∥ c)", "relative_intensity": 1, "raman_active": true, "kinetic_energy": "Cl 99%"}, {"frequency_cm-1": 239, "symmetry": "A2", "relative_intensity": null, "raman_active": true, "kinetic_energy": "Cl 80%, Zn 20%", "motion": "stretches Zn–Cl"}, {"frequency_cm-1": 252, "symmetry": "B1 (∥ a)", "relative_intensity": 18, "raman_active": true, "kinetic_energy": "Cl 76%, Zn 24%", "motion": "stretches Zn–Cl"}, {"frequency_cm-1": 264, "symmetry": "A1 (∥ c)", "relative_intensity": 86, "raman_active": true, "kinetic_energy": "Cl 56%, Zn 44%", "motion": "stretches Zn–Cl"}, {"frequency_cm-1": 268, "symmetry": "B2 (∥ b)", "relative_intensity": 100, "raman_active": true, "kinetic_energy": "Cl 56%, Zn 44%", "motion": "stretches Zn–Cl"}, {"frequency_cm-1": 278, "symmetry": "B2 (∥ b)", "relative_intensity": 2, "raman_active": true, "kinetic_energy": "Cl 64%, Zn 36%", "motion": "stretches Zn–Cl"}, {"frequency_cm-1": 280, "symmetry": "A1 (∥ c)", "relative_intensity": 10, "raman_active": true, "kinetic_energy": "Cl 75%, Zn 25%", "motion": "stretches Zn–Cl"}, {"frequency_cm-1": 281, "symmetry": "A2", "relative_intensity": null, "raman_active": true, "kinetic_energy": "Cl 59%, Zn 41%", "motion": "stretches Zn–Cl"}, {"frequency_cm-1": 284, "symmetry": "B1 (∥ a)", "relative_intensity": 44, "raman_active": true, "kinetic_energy": "Cl 65%, Zn 35%", "motion": "stretches Zn–Cl"}, {"frequency_cm-1": 287, "symmetry": "B1 (∥ a)", "relative_intensity": 50, "raman_active": true, "kinetic_energy": "Cl 71%, Zn 29%", "motion": "stretches Zn–Cl"}, {"frequency_cm-1": 291, "symmetry": "A2", "relative_intensity": null, "raman_active": true, "kinetic_energy": "Cl 78%, Zn 22%", "motion": "stretches Zn–Cl"}, {"frequency_cm-1": 298, "symmetry": "A1 (∥ c)", "relative_intensity": 26, "raman_active": true, "kinetic_energy": "Cl 76%, Zn 24%", "motion": "stretches Zn–Cl"}, {"frequency_cm-1": 298, "symmetry": "B2 (∥ b)", "relative_intensity": 11, "raman_active": true, "kinetic_energy": "Cl 81%, Zn 19%", "motion": "stretches Zn–Cl"}, {"frequency_cm-1": 309, "symmetry": "B2 (∥ b)", "relative_intensity": 1, "raman_active": true, "kinetic_energy": "Cl 95%", "motion": "stretches Zn–Cl"}, {"frequency_cm-1": 310, "symmetry": "B1 (∥ a)", "relative_intensity": 6, "raman_active": true, "kinetic_energy": "Cl 82%, Zn 18%", "motion": "stretches Zn–Cl"}, {"frequency_cm-1": 315, "symmetry": "A2", "relative_intensity": null, "raman_active": true, "kinetic_energy": "Cl 80%, Zn 20%", "motion": "stretches Zn–Cl"}]}, "ground_state": {"method": "r²SCAN+rVV10", "program": "dft", "energy_above_hull_meV_per_atom": 0, "magnetic_order": "none"}, "notes_on_the_results": {"notes": ["The second strongest line, at 264 cm⁻¹, is 86% as strong as the strongest, so a small error could make them change places.", "The Born charges, as means over directions and each element's atoms, are 1.98 for Zn and −0.99 for Cl. A line's dipole needn't follow from the mean Born charges, since their principal values run from −1.64 to −0.52 for Cl."]}, "run_times": {"this_property": ["r²SCAN+rVV10 finite-difference Γ-point phonons with their ground state (12 atoms, 36 k-points): 81 s on 16 vCPUs (Intel Xeon).", "r²SCAN DFPT permittivity and Born charges with their ground state (12 atoms, 36 k-points, further k-points of its own for the field's response): 17 s on 16 vCPUs (Intel Xeon).", "Together these used 26 vCPU-minutes."]}}